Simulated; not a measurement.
{"series": "Core levels after a step on hydroxylated monoclinic ZrO₂(-111), with 4.5 bridging OH per nm²: MCl₄ binds at O–H and loses Cl as HCl", "what_changes": "the central atom M", "about": "These values are gathered from the members' own records, and the series may have further members that aren't given here. A pair of members is compared in the methods that have both. The methods disagree on it if two put it in opposite orders, each by more than any stated margin, and it's otherwise too close to tell if one is within that margin. Signs are counted likewise. A percentage is null where the mean size is within the margin. Agreement between methods doesn't show that they're right.", "quantities": [{"quantity": "Cl 2p3/2 binding energy from the clean face's vacuum level, in eV", "methods_and_checks": ["Plane-wave PAW DFT in VASP 6.6.1, as the difference of total energies with and without a core hole, corrected on a surface for the hole's periodic images. Each functional takes the same structure, which r²SCAN+rVV10 in our DFT code relaxed, mostly from a learned potential's proposal. Each element's binding energies are tied to one measured line, so the functionals' agreement on their size shows little, and it's their changes between members that test them. The runs have a frozen core, and on our test molecules r²SCAN's 2p shifts of Al, Si, P and S were on average 6 to 7% larger than all-electron PySCF's, by up to 0.6 eV, and some metals' were off by as large a share or more. A small shift whose initial- and final-state parts nearly cancel can be off by a larger one. A member with unlike atoms of an element gives the sort that its note names. Unless the quantity names an element, that atom can be of another element from one member to the next, as the one that binds comes first. Outside metals each face has its own zero, its vacuum level, so a change of binding energy between faces includes that of their potentials, and spectra wouldn't show it as it stands. Members can differ in their site and coverage, and their own records have the known errors."], "members": [{"member": "Hf", "note": "2p3/2 of Cl in Cl3Hf, bonded to Hf, and to Zr of the surface; the mean of 1 at 202.97 and 1 at 203.44 in r²SCAN; its sort is unchecked against measurements", "r²SCAN": 203.21, "HSE06": 203.23, "PBEsol": 203.25}, {"member": "Si", "note": "2p3/2 of Cl in Cl3Si, bonded to Si, and to Zr of the surface; its own record has a doubt; its sort is unchecked against measurements", "r²SCAN": 205.07, "HSE06": 205.08, "PBEsol": 204.99}, {"member": "Ti", "note": "2p3/2 of Cl in Cl3Ti, bonded to Ti, and to Zr of the surface; the mean of 1 at 203.36 and 1 at 203.91 in r²SCAN; its sort is unchecked against measurements", "r²SCAN": 203.64, "HSE06": 203.68, "PBEsol": 203.65}], "agreement": {"margin": 0.1, "all methods": {"on_each_member's_sign": {"agree": 3, "disagree": 0}, "on_each_pair's_order": {"agree": 3, "disagree": 0}}, "HSE06 against r²SCAN": {"on_each_member's_sign": {"agree": 3, "disagree": 0}, "on_each_pair's_order": {"agree": 3, "disagree": 0}, "mean_difference": 0.0233, "mean_absolute_difference_as_percent_of_the_mean_size": 0.0, "mean_absolute_difference_in_changes_between_members_as_percent_of_their_mean_size": 1.6}, "PBEsol against r²SCAN": {"on_each_member's_sign": {"agree": 3, "disagree": 0}, "on_each_pair's_order": {"agree": 3, "disagree": 0}, "mean_difference": -0.01, "mean_absolute_difference_as_percent_of_the_mean_size": 0.0, "mean_absolute_difference_in_changes_between_members_as_percent_of_their_mean_size": 6.5}}}, {"quantity": "shift from the substrate's own line, of a surface atom that the species has changed, in eV", "methods_and_checks": ["Plane-wave PAW DFT in VASP 6.6.1, as the difference of total energies with and without a core hole, corrected on a surface for the hole's periodic images. Each functional takes the same structure, which r²SCAN+rVV10 in our DFT code relaxed, mostly from a learned potential's proposal. Each element's binding energies are tied to one measured line, so the functionals' agreement on their size shows little, and it's their changes between members that test them. The runs have a frozen core, and on our test molecules r²SCAN's 2p shifts of Al, Si, P and S were on average 6 to 7% larger than all-electron PySCF's, by up to 0.6 eV, and some metals' were off by as large a share or more. A small shift whose initial- and final-state parts nearly cancel can be off by a larger one. A member with unlike atoms of an element gives the sort that its note names. Unless the quantity names an element, that atom can be of another element from one member to the next, as the one that binds comes first. Outside metals each face has its own zero, its vacuum level, so a change of binding energy between faces includes that of their potentials, and spectra wouldn't show it as it stands. Members can differ in their site and coverage, and their own records have the known errors."], "members": [{"member": "Hf", "note": "1s of surface O bonded to 2 Zr, and to Hf of the species; its sort is unchecked against measurements", "r²SCAN": -0.27, "HSE06": -0.24, "PBEsol": -0.28}, {"member": "Si", "note": "3d5/2 of surface Zr bonded to 6 O, and to Cl of the species; its own record has a doubt; its sort is unchecked against measurements", "r²SCAN": -0.01, "HSE06": -0.01, "PBEsol": -0.01}, {"member": "Ti", "note": "3d5/2 of surface Zr bonded to 6 O, and to Cl of the species; its sort is unchecked against measurements", "r²SCAN": 0.06, "HSE06": 0.06, "PBEsol": 0.05}], "agreement": {"margin": 0.1, "all methods": {"on_each_member's_sign": {"agree": 1, "disagree": 0, "too_close_to_tell": 2}, "on_each_pair's_order": {"agree": 2, "disagree": 0, "too_close_to_tell": 1}}, "HSE06 against r²SCAN": {"on_each_member's_sign": {"agree": 1, "disagree": 0, "too_close_to_tell": 2}, "on_each_pair's_order": {"agree": 2, "disagree": 0, "too_close_to_tell": 1}, "mean_difference": 0.01, "mean_absolute_difference_as_percent_of_the_mean_size": 8.8, "mean_absolute_difference_in_changes_between_members_as_percent_of_their_mean_size": 9.1}, "PBEsol against r²SCAN": {"on_each_member's_sign": {"agree": 1, "disagree": 0, "too_close_to_tell": 2}, "on_each_pair's_order": {"agree": 2, "disagree": 0, "too_close_to_tell": 1}, "mean_difference": -0.00667, "mean_absolute_difference_as_percent_of_the_mean_size": 5.9, "mean_absolute_difference_in_changes_between_members_as_percent_of_their_mean_size": 3.0}}}]}